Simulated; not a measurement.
{"subject": "A step of wet etching: the Si–N bond of Si(CH₃)₃–NHSiH₃, attacked in water by HO₂⁻, keeping its O–O bond, with 3 further water molecules", "context": "The cluster is a free molecule that stands for one site of SiCN, with no lattice to hold it. The etchant is met in the SC-1 clean. Clusters and etchants are crossed systematically, so this needn't be a workable etch, and one step's rate isn't a film's etch rate.", "cluster_smiles": "C[Si:1](C)(C)[NH:2][SiH3]", "etchant_smiles": "[O-:3]O", "numbered_atoms": "1 is the centre, 2 leaves it, and 3 or an atom like it attacks. Protons on N, O, S and halogens are free to move, so the names are of the starting forms.", "total_charge": -1, "method": {"search": "A learned potential (OrbMol-v2), with a correction for the solvent that we fitted to DFT, searched at random for the complexes, intermediates and saddles, with protons passing directly or by way of the other molecules. It kept only paths on which the named etchant breaks the named bond, though a water may bind the centre too, and which leave the cluster's other bonds whole. So an attack by another of the molecules, on another bond or on a capping group may be faster. Most of that search ran on a quicker network that we taught to copy the potential, which then refined the lowest. All structures are closed shells, so no path by way of radicals, or of the solid's own electrons and holes, was searched.", "structures_and_vibrations": "B3LYP-D4 in PySCF, in a C-PCM continuum of water with SMD's radii (but at least 2 Å for metals), then converged the lowest candidates, followed each saddle downhill to both its ends by relaxations in short steps, and gave the vibrations, by differences of its forces. Its basis is def2-SVP on H to F, and def2-TZVP on heavier atoms without the main groups' f functions, with diffuse functions on N, chalcogens and halogens. Every structure, vibration and energy here is from DFT or beyond. ", "energies": "Final energies are single points by PySCF, in the def2-TZVPD basis with density fitting, in SMD's continuum of water at 25 °C, with SMD18's radii for Br and I and at least 2 Å for each metal. Elements past Kr have def2's scalar-relativistic core potentials, and there is no other relativity, no spin–orbit coupling and no counterpoise correction. The second continuum is C-PCM, with 1.2 times the van der Waals radii (1.32 Å for H, and at least 2.4 Å for metals) and no surface tensions. The values in a vacuum are on the same structures. There most ions with two or more negative charges don't bind their last electrons, which only the basis holds in. CCSD(T) is a composite estimate of its basis limit in a vacuum, with ωB97M-V's solvation energy added: Hartree–Fock in quadruple zeta, MP2's correlation extrapolated from triple and quadruple zeta (both by PySCF), and Psi4's DLPNO-CCSD(T) less its local MP2 in triple zeta, with its normal cut-offs, but for a tight one on pairs and looser ones on triples. The bases are jun-cc-pV(n+d)Z for H, B to F and Al to Cl, cc-pwCVnZ for the d block, and aug-cc-pwCVnZ less its highest diffuse shell for the heavier p block, with core potentials from Cu on. The d block's outer cores and the heavier p block's d shells are correlated, and other cores are frozen. On 14 small reactions of ours, the local approximation was 0.014 eV (0.6% of their mean size) from canonical CCSD(T) on average, and at most 0.04 eV (3%), and bound every complex a little too weakly.", "charges_and_bond_orders": "Charges, Wiberg's bond orders (both in intrinsic atomic orbitals) and frontier levels are ωB97M-V's in SMD. Atoms are numbered by their lines in that point's own structure, and angles are in degrees.", "free_energies": "A free energy adds to each method's energy the zero-point and thermal terms of a rigid rotor and harmonic oscillator, with Grimme's free-rotor entropy for soft modes, at 1 mol/L. Each state is the lowest arrangement that was found for it, with no symmetry number or entropy of conformers, so values are for one bond. Changes of conformer and of hydrogen bonds, the moves of protons away from an intermediate's centre or within the reactants' and products' complexes, and a metal's uptake of water are all taken to be fast.", "barriers_and_rates": "The barrier is the largest rise in free energy along the path, from the separate reactants, their complex, or any intermediate that is reached before that rise's top. B3LYP-D4, with estimated thermal terms, judges which minima off the path are so reached. But where such a minimum seemed deep enough to raise the barrier, and its way in lay within about 30 kJ/mol of that top, ωB97M-V at 25 °C settles it for all methods. Every method's barrier is along the path that is lowest by ωB97M-V, which needn't be its own lowest. Rates are Eyring's, with no tunnelling or recrossing. The continuum is that of pure water at 25 °C at every temperature, which is a rough stand-in for a hot or concentrated bath, and its own entropy is counted in the energy. Bringing molecules together costs a gas's entropy here, so a barrier from the separate reactants probably grows too fast with temperature, by roughly 15 kJ/mol in 100 K, and these rates give no reliable activation energy."}, "known_errors": "These calculations missed their check against measurements, in every method. On 31 measured rates of molecules in water, ωB97M-V's barriers are 13 kJ/mol (17%) off on average, which is over a hundredfold in rate. It orders 49 of 53 clearly different pairs of molecules' rates rightly, but its differences are about as far off as the measured ones are large. Against 19 etch rates of Si, Ge and their compounds, each taken as one site's barrier, it's 27 kJ/mol (30%) off, and orders only 16 of 21 clear pairs rightly, so it doesn't predict selectivities. Its 22 activation energies are 30 kJ/mol (51%) too low on average. No molecule tested an oxidation, fluoride's attack on Si, or any bond of Si or Ge but Si–O, and nothing tested HfO₂, ZrO₂, a low-k film or any III–V compound but AlN. For Si–N bonds, ωB97M-V's barriers are 38 kJ/mol (40%) too low on average against six etch rates of silicon nitride, and they wrongly make it faster than silica in dilute HF. In our own tests, three new searches in place of the one, with an earlier and less thorough way of following them up, moved 102 barriers by 4 kJ/mol (6%) on average, 13 of them by over 10, and by at most 26. Converging and vibrating the structures again in a triple-zeta basis on every atom moved 21 smaller cases' barriers by 1.2 kJ/mol (1.4%) on average, and by at most 4. The forces leave out the grid's response. Adding it, on a finer grid, moved 34 structures' free energies by 0.3 kJ/mol on average (0.4% of a typical barrier), and by at most 3.", "separate_reactants": {"about": "The zero of every level is the cluster alone at 1 mol/L, and the etchant together with its waters at 1 mol/L, each in the continuum. The etchant's waters are arranged as in a further search, for forms with fewer hydrogen bonds, whose softer vibrations lower the free energy. ", "cluster": {"centre": "Si2", "centre's_charge": 1.53, "centre's_neighbours": [{"atoms": "Si2–N5", "group": "NH(Si), which leaves", "length_ang": 1.749, "bond_order": 0.78, "charge": -1.18, "hydrogen_bonds_accepted": 0}, {"atoms": "Si2–C1", "group": "CH₃", "length_ang": 1.871, "bond_order": 0.82, "charge": -0.91, "angle_from_the_leaving_atom": 110}, {"atoms": "Si2–C3", "group": "CH₃", "length_ang": 1.872, "bond_order": 0.82, "charge": -0.91, "angle_from_the_leaving_atom": 110}, {"atoms": "Si2–C4", "group": "CH₃", "length_ang": 1.87, "bond_order": 0.84, "charge": -0.91, "angle_from_the_leaving_atom": 107}], "highest_filled_eV": -9.234, "lowest_empty_eV": 1.017}, "etchant_with_its_waters": {"molecules": "HO₂⁻ + 3 H₂O", "highest_filled_eV": -8.871, "imaginary_modes_counted_as_real_per_cm": ["54i"]}}, "mechanism": "direct: no adduct of the new group was found to lie on the path", "lowest_path_found": [{"point": "the reactants' complex", "molecules": "Si₂C₃H₁₃N + HO₂⁻ + 3 H₂O", "free_energy_at_25_C_kJ_per_mol": {"ωB97M-V": 38.7, "PBE0-D3(BJ)": 34.7, "r²SCAN-D4": 32.6, "LC-ωPBE-D3(BJ)": 41.7, "ωB97M-V in C-PCM": 47.1}, "energy_without_thermal_terms_by_ωB97M-V_kJ_per_mol": -36.5, "centre": "Si2", "centre's_charge": 1.51, "centre's_neighbours": [{"atoms": "Si2–N5", "group": "NH(Si), which leaves", "length_ang": 1.763, "bond_order": 0.76, "charge": -1.16, "hydrogen_bonds_accepted": 1}, {"atoms": "Si2–C1", "group": "CH₃", "length_ang": 1.867, "bond_order": 0.85, "charge": -0.89, "angle_from_the_leaving_atom": 108}, {"atoms": "Si2–C3", "group": "CH₃", "length_ang": 1.868, "bond_order": 0.84, "charge": -0.9, "angle_from_the_leaving_atom": 108}, {"atoms": "Si2–C4", "group": "CH₃", "length_ang": 1.872, "bond_order": 0.82, "charge": -0.9, "angle_from_the_leaving_atom": 111}]}, {"point": "saddle 1", "what": "Between the two ends of its descents, Si2–O7 forms, Si2–N5 breaks and H27 moves from O9 to N5.", "unstable_mode_per_cm": "1075i", "that_mode_mostly_changes": ["O9–H27", "N5–H27"], "free_energy_at_25_C_kJ_per_mol": {"ωB97M-V": 95.0, "PBE0-D3(BJ)": 97.9, "r²SCAN-D4": 86.1, "LC-ωPBE-D3(BJ)": 102.9, "ωB97M-V in C-PCM": 97.1}, "energy_without_thermal_terms_by_ωB97M-V_kJ_per_mol": 24.4, "centre": "Si2", "centre's_charge": 1.46, "centre's_neighbours": [{"atoms": "Si2–N5", "group": "NH₂(Si), which leaves", "length_ang": 2.045, "bond_order": 0.42, "charge": -1.05, "hydrogen_bonds_accepted": 0}, {"atoms": "Si2–C1", "group": "CH₃", "length_ang": 1.887, "bond_order": 0.83, "charge": -0.88, "angle_from_the_leaving_atom": 93}, {"atoms": "Si2–C3", "group": "CH₃", "length_ang": 1.89, "bond_order": 0.83, "charge": -0.88, "angle_from_the_leaving_atom": 89}, {"atoms": "Si2–C4", "group": "CH₃", "length_ang": 1.9, "bond_order": 0.81, "charge": -0.87, "angle_from_the_leaving_atom": 88}, {"atoms": "Si2–O7", "group": "O(O)", "length_ang": 1.922, "bond_order": 0.42, "charge": -0.56, "hydrogen_bonds_accepted": 1, "angle_from_the_leaving_atom": 171}], "other_changing_bonds": [{"atoms": "N5–H27", "length_ang": 1.272, "bond_order": 0.46}, {"atoms": "O9–H27", "length_ang": 1.255, "bond_order": 0.4}]}, {"point": "the products' complex", "molecules": "SiC₃H₉O₂⁻ + SiH₅N + 3 H₂O", "free_energy_at_25_C_kJ_per_mol": {"ωB97M-V": 7.1, "PBE0-D3(BJ)": 10.0, "r²SCAN-D4": -0.6, "LC-ωPBE-D3(BJ)": 15.6, "ωB97M-V in C-PCM": 9.7}, "energy_without_thermal_terms_by_ωB97M-V_kJ_per_mol": -62.2, "centre": "Si2", "centre's_charge": 1.57, "centre's_neighbours": [{"atoms": "Si2–N5", "group": "NH₂(Si), which leaves", "length_ang": 4.063, "bond_order": 0, "charge": -1.01, "hydrogen_bonds_accepted": 1}, {"atoms": "Si2–C1", "group": "CH₃", "length_ang": 1.868, "bond_order": 0.83, "charge": -0.9}, {"atoms": "Si2–C3", "group": "CH₃", "length_ang": 1.867, "bond_order": 0.82, "charge": -0.91}, {"atoms": "Si2–C4", "group": "CH₃", "length_ang": 1.867, "bond_order": 0.82, "charge": -0.91}, {"atoms": "Si2–O7", "group": "O(O)", "length_ang": 1.688, "bond_order": 0.71, "charge": -0.61, "hydrogen_bonds_accepted": 0}]}], "barrier": {"at_25_C_kJ_per_mol": {"ωB97M-V": 95.0, "PBE0-D3(BJ)": 97.9, "r²SCAN-D4": 86.1, "LC-ωPBE-D3(BJ)": 102.9, "ωB97M-V in C-PCM": 97.1}, "range_over_the_methods_kJ_per_mol": 16.8, "that_range_as_percent_of_ωB97M-V's_barrier": 18, "by_ωB97M-V_it_runs": "from the separate reactants to saddle 1", "its_parts_by_ωB97M-V_kJ_per_mol": {"energy_in_a_vacuum": -12.9, "the_continuum": 37.3, "zero_point_energy": 6.3, "thermal_enthalpy": -5.8, "minus_T_times_entropy": 70.1}, "the_same_rise_by_the_structures'_B3LYP-D4_kJ_per_mol": 112.8}, "rates": [{"celsius": 25, "barrier_by_ωB97M-V_kJ_per_mol": 95.0, "log10_of_the_rate_per_second_with_1_mol_per_L_of_etchant": {"ωB97M-V": -3.9, "PBE0-D3(BJ)": -4.4, "r²SCAN-D4": -2.3, "LC-ωPBE-D3(BJ)": -5.2, "ωB97M-V in C-PCM": -4.2}, "log10_of_the_dilute_rate_constant_from_the_separate_reactants_by_ωB97M-V_L_per_mol_s": -3.9}, {"celsius": 80, "barrier_by_ωB97M-V_kJ_per_mol": 107.2, "log10_of_the_rate_per_second_with_1_mol_per_L_of_etchant": {"ωB97M-V": -3.0, "PBE0-D3(BJ)": -3.4, "r²SCAN-D4": -1.7, "LC-ωPBE-D3(BJ)": -4.2, "ωB97M-V in C-PCM": -3.3}}], "another_path": {"mechanism": "associative: the centre takes a new group, and the bond breaks afterwards", "points": ["the reactants' complex", {"point": "saddle 2", "what": "Between the two ends of its descents, Si2–O7 forms.", "unstable_mode_per_cm": "109i", "that_mode_mostly_changes": ["Si2–O7"], "free_energy_at_25_C_kJ_per_mol": {"ωB97M-V": 100.4, "PBE0-D3(BJ)": 109.3, "r²SCAN-D4": 104.2, "LC-ωPBE-D3(BJ)": 112.7, "ωB97M-V in C-PCM": 112.1}, "energy_without_thermal_terms_by_ωB97M-V_kJ_per_mol": 24.1, "centre": "Si2", "centre's_charge": 1.47, "centre's_neighbours": [{"atoms": "Si2–N5", "group": "NH(Si), which leaves", "length_ang": 1.848, "bond_order": 0.62, "charge": -1.15, "hydrogen_bonds_accepted": 1}, {"atoms": "Si2–C1", "group": "CH₃", "length_ang": 1.883, "bond_order": 0.83, "charge": -0.88, "angle_from_the_leaving_atom": 99}, {"atoms": "Si2–C3", "group": "CH₃", "length_ang": 1.88, "bond_order": 0.84, "charge": -0.87, "angle_from_the_leaving_atom": 98}, {"atoms": "Si2–C4", "group": "CH₃", "length_ang": 1.883, "bond_order": 0.84, "charge": -0.87, "angle_from_the_leaving_atom": 98}, {"atoms": "Si2–O7", "group": "O(O)", "length_ang": 2.415, "bond_order": 0.18, "charge": -0.7, "hydrogen_bonds_accepted": 0, "angle_from_the_leaving_atom": 176}]}, {"point": "intermediate 1", "what": "an adduct", "molecules": "Si₂C₃H₁₄NO₂⁻ + 3 H₂O", "free_energy_at_25_C_kJ_per_mol": {"ωB97M-V": 82.2, "PBE0-D3(BJ)": 90.5, "r²SCAN-D4": 82.8, "LC-ωPBE-D3(BJ)": 94.1, "ωB97M-V in C-PCM": 84.2}, "energy_without_thermal_terms_by_ωB97M-V_kJ_per_mol": 5.3, "centre": "Si2", "centre's_charge": 1.46, "centre's_neighbours": [{"atoms": "Si2–N5", "group": "NH(Si), which leaves", "length_ang": 1.907, "bond_order": 0.55, "charge": -1.15, "hydrogen_bonds_accepted": 1}, {"atoms": "Si2–C1", "group": "CH₃", "length_ang": 1.892, "bond_order": 0.82, "charge": -0.87, "angle_from_the_leaving_atom": 96}, {"atoms": "Si2–C3", "group": "CH₃", "length_ang": 1.891, "bond_order": 0.83, "charge": -0.87, "angle_from_the_leaving_atom": 93}, {"atoms": "Si2–C4", "group": "CH₃", "length_ang": 1.9, "bond_order": 0.81, "charge": -0.87, "angle_from_the_leaving_atom": 92}, {"atoms": "Si2–O7", "group": "O(O)", "length_ang": 2.075, "bond_order": 0.33, "charge": -0.57, "hydrogen_bonds_accepted": 1, "angle_from_the_leaving_atom": 172}]}, {"point": "saddle 3", "what": "Between the two ends of its descents, Si2–N5 breaks and H27 moves from O9 to N5.", "unstable_mode_per_cm": "1068i", "that_mode_mostly_changes": ["O9–H27", "N5–H27"], "free_energy_at_25_C_kJ_per_mol": {"ωB97M-V": 95.5, "PBE0-D3(BJ)": 98.7, "r²SCAN-D4": 86.9, "LC-ωPBE-D3(BJ)": 103.4, "ωB97M-V in C-PCM": 98.0}, "energy_without_thermal_terms_by_ωB97M-V_kJ_per_mol": 25.1, "centre": "Si2", "centre's_charge": 1.46, "centre's_neighbours": [{"atoms": "Si2–N5", "group": "NH₂(Si), which leaves", "length_ang": 2.05, "bond_order": 0.42, "charge": -1.05, "hydrogen_bonds_accepted": 0}, {"atoms": "Si2–C1", "group": "CH₃", "length_ang": 1.897, "bond_order": 0.82, "charge": -0.87, "angle_from_the_leaving_atom": 88}, {"atoms": "Si2–C3", "group": "CH₃", "length_ang": 1.889, "bond_order": 0.83, "charge": -0.88, "angle_from_the_leaving_atom": 93}, {"atoms": "Si2–C4", "group": "CH₃", "length_ang": 1.894, "bond_order": 0.82, "charge": -0.87, "angle_from_the_leaving_atom": 88}, {"atoms": "Si2–O7", "group": "O(O)", "length_ang": 1.915, "bond_order": 0.42, "charge": -0.56, "hydrogen_bonds_accepted": 1, "angle_from_the_leaving_atom": 172}], "other_changing_bonds": [{"atoms": "N5–H27", "length_ang": 1.268, "bond_order": 0.46}, {"atoms": "O9–H27", "length_ang": 1.26, "bond_order": 0.4}]}, "the products' complex"], "barrier_at_25_C_kJ_per_mol": {"ωB97M-V": 100.4, "PBE0-D3(BJ)": 109.3, "r²SCAN-D4": 104.2, "LC-ωPBE-D3(BJ)": 112.7, "ωB97M-V in C-PCM": 112.1}}, "net_reaction": {"about": "That bond's reaction with the neutral reagent, between separate molecules in the continuum with no explicit water, each at 1 mol/L but for water, which is pure. Against eight measured equilibria, ωB97M-V's net reactions are 28 kJ/mol (109%) too favourable for the four in which HF replaces a borate's OH, and 6 (47%) off on average for the rest.", "smiles": "C[Si](C)(C)N[SiH3] + OO >> C[Si](C)(C)OO + N[SiH3]", "free_energy_at_25_C_kJ_per_mol": {"ωB97M-V": -27.1, "PBE0-D3(BJ)": -21.9, "r²SCAN-D4": -31.2, "LC-ωPBE-D3(BJ)": -20.1, "CCSD(T)": -25.9, "ωB97M-V in C-PCM": -30.5}, "energy_without_thermal_terms_by_ωB97M-V_kJ_per_mol": -24.5}, "other_saddles_or_held_points": {"about": "These are the structures' own B3LYP-D4 energies, with no thermal terms, above the reactants' complex. None is on the paths above.", "list": [{"between": ["the products' complex", "an adduct"], "is_a_saddle": true, "energy_kJ_per_mol": 89.3, "changing_bonds_ang": ["Si–N 2.45"]}]}, "starts_in_the_search": 8152, "series": ["Si–NHSiH₃, with NH₂ or CH₃ on the centre, in which what changes is the number of CH₃ groups on the centre", "Si(CH₃)₃–NHSiH₃ with each etchant"], "structures_ang": {"the separate cluster": ["C 1.220 1.126 -1.463", "Si 0.318 -0.114 -0.391", "C 1.239 -1.742 -0.429", "C -1.441 -0.344 -0.982", "N 0.229 0.483 1.251", "Si -1.137 0.736 2.265", "H 2.236 1.312 -1.075", "H 1.318 0.758 -2.498", "H 0.686 2.090 -1.490", "H 1.328 -2.123 -1.461", "H 2.259 -1.625 -0.025", "H 0.721 -2.505 0.175", "H -1.993 -1.062 -0.353", "H -1.440 -0.737 -2.013", "H -1.998 0.608 -0.987", "H 1.128 0.674 1.697", "H -2.109 1.698 1.678", "H -1.903 -0.513 2.536", "H -0.661 1.278 3.564"], "the reactants' complex": ["C -0.935 -1.524 1.537", "Si 0.656 -1.417 0.567", "C 0.697 -2.709 -0.783", "C 2.123 -1.648 1.706", "N 0.708 0.173 -0.193", "Si 2.021 0.781 -1.144", "O -1.573 0.102 -1.983", "O -2.363 1.304 -1.693", "O -3.024 1.288 0.801", "O -0.611 2.618 1.230", "O -0.805 3.357 -1.465", "H -0.974 -2.471 2.101", "H -1.021 -0.695 2.258", "H -1.809 -1.492 0.867", "H 1.628 -2.654 -1.369", "H 0.634 -3.719 -0.344", "H -0.151 -2.583 -1.475", "H 3.073 -1.551 1.152", "H 2.122 -0.894 2.510", "H 2.107 -2.647 2.174", "H -0.805 0.160 -1.361", "H 2.715 -0.367 -1.777", "H 3.015 1.543 -0.338", "H 1.539 1.692 -2.214", "H -0.011 3.205 -1.997", "H -3.023 0.374 1.119", "H -2.784 1.231 -0.195", "H -0.566 2.979 0.315", "H -1.467 2.130 1.223", "H -1.390 2.528 -1.613", "H 0.275 0.908 0.385"], "saddle 1": ["C -1.878 1.838 -0.255", "Si -0.582 0.474 -0.393", "C 1.059 1.000 -1.170", "C -1.012 -1.261 0.250", "N 0.210 0.881 1.448", "Si -0.689 0.685 2.930", "O -1.260 -0.205 -2.058", "O -1.247 0.750 -3.159", "O 2.267 -0.585 1.502", "O 2.299 -2.397 -0.420", "O 0.654 -2.102 -2.715", "H -2.269 2.143 -1.237", "H -1.476 2.734 0.245", "H -2.732 1.486 0.347", "H 0.972 1.168 -2.251", "H 1.430 1.929 -0.707", "H 1.827 0.229 -1.009", "H -0.147 -1.730 0.742", "H -1.808 -1.167 1.010", "H -1.385 -1.951 -0.519", "H 0.572 1.838 1.397", "H -2.147 0.926 2.771", "H -0.191 1.626 3.969", "H -0.513 -0.699 3.435", "H -2.183 1.001 -3.223", "H 2.298 -1.015 2.368", "H 1.244 0.142 1.499", "H 3.224 -2.444 -0.704", "H 2.289 -1.706 0.320", "H -0.037 -1.427 -2.505", "H 1.209 -2.159 -1.906"], "the products' complex": ["C -2.392 1.900 -2.274", "Si -1.362 0.930 -1.054", "C -1.342 1.772 0.612", "C -1.991 -0.822 -0.910", "N 0.735 -1.227 1.676", "Si 1.370 -2.837 1.658", "O 0.173 0.958 -1.757", "O 1.122 0.250 -0.873", "O 1.205 -2.128 -1.949", "O 2.395 0.800 2.809", "O 2.292 2.183 0.381", "H -2.387 1.428 -3.270", "H -3.439 1.946 -1.928", "H -2.025 2.934 -2.379", "H -2.371 1.849 1.002", "H -0.742 1.219 1.350", "H -0.933 2.792 0.531", "H -3.033 -0.817 -0.550", "H -1.974 -1.327 -1.890", "H -1.393 -1.420 -0.205", "H -0.169 -1.104 2.136", "H 1.416 -3.331 3.058", "H 0.586 -3.824 0.863", "H 2.743 -2.789 1.101", "H 1.169 -1.210 -1.526", "H 0.366 -2.542 -1.705", "H 1.838 0.037 2.512", "H 2.434 1.362 2.000", "H 0.714 -0.730 0.771", "H 3.146 2.323 -0.052", "H 1.848 1.424 -0.139"], "saddle 2": ["C -1.764 2.198 -0.442", "Si -0.540 0.777 -0.268", "C 0.962 0.871 -1.395", "C -1.178 -0.891 0.327", "N 0.297 1.293 1.297", "Si -0.400 1.192 2.875", "O -1.765 0.151 -2.253", "O -1.351 -1.113 -2.892", "O 2.479 -0.430 1.485", "O 1.817 -2.752 0.188", "O 1.056 -2.478 -2.502", "H -2.346 2.186 -1.375", "H -1.213 3.153 -0.391", "H -2.470 2.188 0.406", "H 0.711 0.842 -2.462", "H 1.502 1.812 -1.189", "H 1.659 0.047 -1.180", "H -0.603 -1.272 1.186", "H -2.230 -0.795 0.644", "H -1.141 -1.650 -0.465", "H 0.772 2.192 1.171", "H -1.862 1.484 2.919", "H 0.280 2.158 3.779", "H -0.232 -0.170 3.447", "H -1.986 -1.758 -2.541", "H 3.210 -0.004 1.012", "H 1.711 0.212 1.401", "H 1.049 -3.092 0.671", "H 2.044 -1.904 0.649", "H 1.289 -2.520 -1.549", "H 0.243 -1.925 -2.550"], "intermediate 1": ["C -1.449 2.135 -0.743", "Si -0.383 0.606 -0.417", "C 1.388 0.683 -1.076", "C -1.244 -0.962 0.221", "N 0.145 1.104 1.346", "Si -0.859 1.144 2.743", "O -0.962 -0.214 -2.232", "O -0.622 0.564 -3.421", "O 2.063 -0.836 1.837", "O 1.891 -2.885 0.005", "O 0.569 -2.424 -2.487", "H -1.865 2.213 -1.759", "H -0.863 3.049 -0.546", "H -2.296 2.144 -0.036", "H 1.426 0.834 -2.163", "H 1.952 1.496 -0.591", "H 1.915 -0.257 -0.850", "H -1.643 -1.625 -0.558", "H -0.558 -1.547 0.853", "H -2.095 -0.664 0.858", "H 0.731 1.942 1.309", "H -2.268 1.576 2.497", "H -0.291 2.079 3.755", "H -0.956 -0.198 3.382", "H -1.338 1.219 -3.462", "H 1.908 -1.164 2.735", "H 1.359 -0.127 1.689", "H 1.410 -3.598 0.451", "H 1.919 -2.148 0.667", "H 0.009 -1.604 -2.392", "H 1.007 -2.534 -1.617"], "saddle 3": ["C 1.108 0.931 -1.313", "Si -0.527 0.508 -0.449", "C -1.770 1.924 -0.306", "C -0.999 -1.161 0.312", "N 0.371 0.987 1.331", "Si -0.449 0.948 2.871", "O -1.109 -0.025 -2.194", "O -2.490 -0.493 -2.207", "O 2.281 -0.660 1.490", "O 2.315 -2.386 -0.507", "O 0.519 -2.213 -2.687", "H 1.040 0.907 -2.410", "H 1.913 0.248 -1.005", "H 1.414 1.948 -1.017", "H -1.246 2.858 -0.043", "H -2.325 2.100 -1.240", "H -2.506 1.734 0.491", "H -0.128 -1.643 0.778", "H -1.744 -1.005 1.112", "H -1.439 -1.864 -0.407", "H 0.793 1.912 1.199", "H -1.872 1.369 2.798", "H 0.233 1.846 3.844", "H -0.416 -0.432 3.414", "H -2.973 0.295 -2.506", "H 3.104 -0.149 1.501", "H 1.349 0.184 1.408", "H 2.300 -1.722 0.258", "H 2.226 -3.254 -0.087", "H -0.088 -1.451 -2.526", "H 1.113 -2.238 -1.904"]}, "run_times": ["search by a learned potential (OrbMol-v2) plus a model of solvation (31 atoms): 1,261 s on 32 vCPUs (AMD EPYC).", "convergence of saddles, with the descents to their ends, by B3LYP-D4 in C-PCM water, in PySCF, 5 runs (31 atoms): 394 to 1,433 s each on 8 vCPUs (AMD EPYC, Intel Xeon).", "relaxation of the lowest candidates by B3LYP-D4 in C-PCM water, in PySCF, 3 runs (31 atoms): 460 to 824 s each on 8 vCPUs (AMD EPYC).", "vibrations by B3LYP-D4 in C-PCM water, in PySCF, 6 runs (31 atoms): 495 to 786 s each on 32 vCPUs (AMD EPYC, Intel Xeon).", "def2-TZVPD single points in PySCF, in four functionals in SMD water, and in ωB97M-V also in C-PCM and a vacuum, 13 runs (4 to 31 atoms): 22 to 1,852 s each on 4 vCPUs (AMD EPYC, Intel Xeon).", "search by a learned potential (OrbMol-v2) plus a model of solvation, 3 runs (12 to 19 atoms): 32 to 329 s each on 16 vCPUs (AMD EPYC).", "relaxation of the lowest candidates by B3LYP-D4 in C-PCM water, in PySCF, 5 runs (4 to 19 atoms): 19 to 205 s each on 4 vCPUs (AMD EPYC).", "vibrations by B3LYP-D4 in C-PCM water, in PySCF (19 atoms): 231 s on 16 vCPUs (AMD EPYC).", "vibrations by B3LYP-D4 in C-PCM water, in PySCF, 4 runs (4 to 16 atoms): 13 to 403 s each on 4 vCPUs (AMD EPYC).", "search by a learned potential (OrbMol-v2) plus a model of solvation, 2 runs (4 to 7 atoms): 22 to 60 s each on 4 vCPUs (AMD EPYC)."]}